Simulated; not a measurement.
{"formula": "Ti2Sn", "space_group": "P6_3/mmc", "property": "phonon spectrum", "method": {"name": "harmonic phonons by finite displacements in r²SCAN", "program": "The DFT code for the forces and phonopy 4.13 for the interpolation, with our own scripts for the force constants and sums", "known_error": "In our tests on crystals that r²SCAN makes metals without moments, the entropy at 298 K was typically 2% from the measured one and at worst 13% too low (13 crystals), the highest optical frequency at Γ, without any longitudinal shift, typically 4% and at worst 14% (14), and the zone's boundary wasn't tested."}, "notes": ["The force constants are from frozen waves at 4 distinct wavevectors, on a superlattice that is at least 9 Å across.", "The electrons are smeared by 0.15 eV, which weakens any anomaly that comes from the Fermi surface.", "On a superlattice under 10 Å across the displacements may be off by 5% or more, since it has few of the long waves on which they rest.", "The sums over the modes are given whether or not the crystal survives to each temperature, and leave out anharmonicity, thermal expansion and the electrons' part.", "The k-points can move a metal's low modes far: in our tests a denser mesh raised one by half in one metal, and made a large imaginary one real in another.", "An instability that the Fermi surface causes between the calculated wavevectors could be missed, as could a weak one to a uniform strain.", "The Debye temperature is that of a Debye spectrum with the same mean frequency, and can lie far from the usual one, which rests on the sound waves.", "The dispersion's lines are in the reciprocal axes of the conventional cell, and run from Γ up to the wave that doubles the primitive cell. A point with * is interpolated, which is least sure for the lowest branches, and can make a real mode imaginary. On a superlattice under 10 Å across, a low mode with * can be off by half or more, as one was in our test of HfVGe.", "The values leave out spin–orbit coupling.", "The remaining notes are on the crystal's structure and ground state.", "A real form can lie above another if it is made at high pressure or temperature. DFT can also misrank two forms, as r²SCAN puts rutile above anatase, and hcp Co above bcc."], "caution": "Some of these results are doubtful; see the notes after them.", "structure": {"cell": {"a": 4.734, "c": 5.626}, "sites": [["Ti", "2a", 0, 0, 0], ["Ti", "2c", "1/3", "2/3", 0.25], ["Sn", "2d", "1/3", "2/3", 0.75]], "relaxed_in": "r²SCAN", "starting_structure": "a measured one from the Crystallography Open Database"}, "values": {"has_imaginary_modes": false, "highest_frequency_cm-1": 284, "optical_frequencies_at_gamma_cm-1": [78, 104, 104, 150, 150, 178, 186, 186, 234, 234, 246, 256, 264, 264, 284], "frequencies_at_zone_boundary_cm-1": {"M": [74, 75, 78, 89, 145, 148, 166, 176, 193, 194, 216, 256, 258, 258, 259, 261, 263, 274], "A": [77, 77, 77, 77, 151, 151, 180, 180, 184, 184, 184, 184, 217, 217, 260, 260, 260, 260], "L": [93, 93, 142, 142, 150, 150, 170, 170, 189, 189, 197, 197, 223, 223, 271, 271, 273, 273]}, "dispersion_cm-1": {"(ζ, 0, 0)": {"ζ = 0": [0, 0, 0, 78, 104, 104, 150, 150, 178, 186, 186, 234, 234, 246, 256, 264, 264, 284], "ζ = 1/8*": [27, 30, 59, 78, 98, 109, 156, 163, 178, 187, 191, 236, 237, 247, 253, 264, 267, 281], "ζ = 1/4*": [50, 56, 78, 90, 107, 124, 164, 178, 181, 190, 202, 244, 244, 251, 252, 264, 271, 272], "ζ = 3/8*": [66, 73, 77, 87, 137, 140, 166, 177, 191, 193, 212, 251, 253, 256, 257, 264, 264, 273], "ζ = 1/2": [74, 75, 78, 89, 145, 148, 166, 176, 193, 194, 216, 256, 258, 258, 259, 261, 263, 274]}, "(ζ, ζ, 0)": {"ζ = 0": [0, 0, 0, 78, 104, 104, 150, 150, 178, 186, 186, 234, 234, 246, 256, 264, 264, 284], "ζ = 1/6*": [56, 68, 78, 89, 117, 126, 175, 178, 180, 193, 204, 243, 246, 253, 254, 265, 269, 272], "ζ = 1/4*": [70, 76, 87, 94, 129, 147, 176, 187, 189, 200, 210, 246, 252, 258, 259, 261, 270, 275], "ζ = 1/3*": [75, 75, 92, 98, 142, 142, 175, 194, 194, 208, 208, 249, 249, 257, 259, 259, 274, 278], "ζ = 1/2": [74, 75, 78, 89, 145, 148, 166, 176, 193, 194, 216, 256, 258, 258, 259, 261, 263, 274]}, "(0, 0, ζ)": {"ζ = 0": [0, 0, 0, 78, 104, 104, 150, 150, 178, 186, 186, 234, 234, 246, 256, 264, 264, 284], "ζ = 1/8*": [23, 23, 43, 89, 102, 102, 155, 155, 176, 187, 187, 236, 236, 241, 250, 265, 265, 278], "ζ = 1/4*": [44, 44, 85, 96, 96, 113, 165, 165, 173, 188, 188, 231, 231, 243, 243, 261, 265, 265], "ζ = 3/8*": [62, 62, 88, 88, 124, 141, 173, 176, 176, 187, 187, 205, 218, 237, 252, 252, 264, 264], "ζ = 1/2": [77, 77, 77, 77, 151, 151, 180, 180, 184, 184, 184, 184, 217, 217, 260, 260, 260, 260]}}, "density_of_states": {"bin_width_cm-1": 20, "percent_of_modes": [0, 0, 1, 4, 12, 4, 6, 7, 8, 14, 8, 5, 13, 16, 1]}, "mean_frequency_cm-1": 185, "mean_frequency_by_element_cm-1": {"Ti": 207, "Sn": 142}, "debye_temperature_of_the_mean_frequency_K": 355, "widest_gap_cm-1": 0, "zero_point_energy_meV_per_atom": 34.4, "vibrational_free_energy_meV_per_atom": {"50 K": 34, "100 K": 31, "200 K": 15, "298 K": -12, "600 K": -137, "1000 K": -361}, "vibrational_entropy_J_per_K_mol_atoms": {"50 K": 2.3, "100 K": 9.0, "200 K": 21.7, "298 K": 30.6, "600 K": 47.4, "1000 K": 60.0}, "isochoric_heat_capacity_J_per_K_mol_atoms": {"50 K": 5.5, "100 K": 14.4, "200 K": 21.3, "298 K": 23.2, "600 K": 24.5, "1000 K": 24.8}, "isochoric_specific_heat_at_298_K_J_per_g_K": 0.324, "mean_on_site_force_constant_N_per_m": {"Ti": 129, "Sn": 169}, "rms_displacement_along_one_axis_at_298_K_Å": {"Ti": 0.077, "Sn": 0.073}, "rms_displacement_along_one_axis_at_0_K_Å": {"Ti": 0.044, "Sn": 0.035}, "rms_displacement_by_axis_at_298_K_Å": {"Ti": {"c": 0.08, "perpendicular to c": 0.075}, "Sn": {"c": 0.074, "perpendicular to c": 0.073}}}, "ground_state": {"method": "r²SCAN", "program": "dft", "energy_above_hull_meV_per_atom": 14, "magnetic_order": "none"}, "notes_on_the_results": {"notes": ["The zone's boundary is listed only where a wave doubles the cell. The softest mode there has 71% of its kinetic energy on Sn and 29% on Ti, and moves the atoms mostly along c.", "The spectrum has no gap wider than 6 cm⁻¹.", "It's calculated as a metal, without LO–TO splitting, so if the real crystal has a gap, the top of each band of modes may be too low.", "The remaining notes are on the crystal's structure and ground state.", "The crystal lies 14 meV per atom above another structure of this formula, one from Alexandria in space group Pnma."]}, "run_times": {"this_property": ["r²SCAN single point (6 atoms, 1,080 k-points): 9 s on 4 vCPUs (AMD EPYC).", "r²SCAN single point, 15 runs: from 28 s (6 atoms, 1,080 k-points) to 2.0 min (12 atoms, 540 k-points) on 16 vCPUs, summing to 15 min.", "phonopy, phonon spectrum and thermal properties from given force constants (6 atoms): 2 s on 4 vCPUs (AMD EPYC).", "phonopy, phonon density of states from given force constants (6 atoms): 1 s on 4 vCPUs (AMD EPYC).", "phonopy, phonon dispersion from given force constants (6 atoms): 1 s on 4 vCPUs (AMD EPYC).", "Together these used 4.1 vCPU-hours."]}}